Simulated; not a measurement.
{"series": "Guests making the same hops into vacancies of amorphous Ru₃₇Ta₃₇N₂₆, in which only the guest changes", "guest": "Ge", "host": "amorphous Ru₃₇Ta₃₇N₂₆", "what": "One Ge atom on a site of Ru or Ta, hopping into a vacancy of that site's element beside it. A real glass needn't diffuse by vacancies, which can close up, above all when it's warm.", "method": "Plane-wave PAW DFT in our DFT code, in neutral cells at the host's own lattice, with a Gaussian smearing of 0.1 eV and no vibrational terms. r²SCAN relaxed the atoms to about 0.025 eV/Å, and ran climbing-image elastic bands to 0.06, at the one k-point (¼, ¼, ¼) and without the program's default test that a top has only one unstable direction. Its energies are single points with a search for lower electronic states, on a shifted 2×2×2 mesh, with a smooth cutoff centred on 510 eV, and are extrapolated to no smearing. PBEsol and RPBE have the same structures, scaled to the host's volume in that functional, with no relaxation or search of their own, so a very low barrier can come out negative. They start from r²SCAN's state, or for a foreign guest from V to Ni afresh, with a moment on it.", "search": "The learned potential PET-MAD-S 1.6 tried 24 random vacancies, each with up to three of its nearest like atoms. 21 stayed open at both ends of a hop with a barrier, and each took its easiest such hop. r²SCAN ran 12 of them for the host's own atom, and these are among those that it confirmed. So they aren't a fair sample of all its sites, and probably favour that atom over a guest. A guest starts from that atom's band. The potential also relaxed three bowed paths for it, and r²SCAN ran the lowest that went another way, if that was about as low. Other neighbours' hops, and the vacancy's way back round the guest, weren't tried.", "definitions": "The substitution energy is that of exchanging a host atom for the guest, with both elements as reservoirs. It and the binding count from any lower state to which the host relaxed once its atom was put back (host_settled_by_eV). A vacancy's formation energy is against its own element too. The binding is positive where the guest makes the vacancy cheaper to form. The barrier is the path's top over its start. The activation over the host's own atom is the guest's barrier, less that atom's on the same hop and less the binding. An element's reference is its crystal, relaxed in each functional: diamond-type Ge; hexagonal close-packed Ru; body-centred cubic Ta. A rate is (kT/h) exp(−barrier/kT), with that prefactor assumed, for a guest that is already at the start. It ignores the hop back, and so is no rate of diffusion. Neighbours lie within 0.45 Å of the sum of the two covalent radii. Charges and volumes are Bader's, and are null where the program warned of unstable basins at or beside the guest, and for Be, whose charges proved erratic. Moments are Hirshfeld's, and in a host that is otherwise no magnet a small one on the cell alone may be an artefact. atoms_near lists those within 3.6 Å of the guest, by their x, y and z from it in Å. band is at the one k-point, and gives each image's distance of the guest from its start in Å, and its energy in eV. Of the other bands, an unfinished one was usually stopped as too high, so its top is no saddle, and one to no well ends under 0.05 eV below its top. band's_warnings are the program's own codes. estimated_change_at_a_relaxed_volume_eV comes from the pressures and the bulk modulus, and isn't included in any value.", "lab_check": "This sort of host hasn't been checked. In metallic glasses, changes between guests in the main method's mean activation over the host's own atom missed those in measured activation energies of diffusion by 105% of their size.", "known_errors": "Sites differ, and one guest's barriers in one host scatter by a median 60% of their mean. A missed path leaves a barrier too high. Twice as many bowed paths from another seed moved 48 barriers by a mean of 0.000 eV (0.0% of their mean size). Going from the one k-point to the mesh moved 1309 barriers of voids and vacancies by a mean of 0.05 eV (5% of their mean size), and a 3×3×3 mesh then moved 16 voids' barriers by a mean of 0.02 eV (1% of their mean size). VASP's r²SCAN, on the same structures, differed from 23 barriers by a mean of 0.005 eV (0.5% of their mean size). The test of a top's order left 13 voids' barriers unchanged, 12 of them in metallic glasses. Three more, in trial cells of nitrides, gave no comparison, as the repeat found a lower start. No larger cell was tried.", "the_host": {"cells": "3 periodic cells with no surface, chosen from four or five for a low energy and no strong Bragg peak, though so small a cell can be partly ordered or demixed. Learned potentials quenched them from the melt (NEP89, under 1 GPa, at about 40 and 100 K/ps), with springs to keep hot anions from pairing. The learned PET-MAD-S 1.6 annealed each briefly and kept whichever of 540 or more local disturbances, swaps of unlike atoms among them, lowered it, and r²SCAN relaxed it to about zero stress. Such a glass can still settle further, and a deposited film can be more porous, less pure or crystalline.", "atoms_in_a_cell": {"N": 28, "Ru": 40, "Ta": 40}, "in_r²SCAN_without_spin": {"density_g_cm3": 13.24, "one_cell's_rough_bulk_modulus_GPa": 230, "states_at_the_Fermi_level_per_eV_and_atom": 0.48, "mean_Bader_charges_e": {"N": -1.59, "Ru": -0.57, "Ta": 1.68}}}, "over_the_hops": {"on_Ru_sites": {"substitution_energy_eV": {"count": 2, "mean": {"r²SCAN": -0.12, "PBEsol": -0.41, "RPBE": -0.16}, "r²SCAN's_range": [-0.36, 0.12], "r²SCAN's_standard_error": 0.24, "methods'_agreement_beyond_0.05_eV": {"on_each_member's_sign": {"agree": 1, "disagree": 1}, "on_each_pair's_order": {"agree": 1, "disagree": 0}}}, "binding_to_the_vacancy_eV": {"count": 1, "mean": {"r²SCAN": -0.17, "PBEsol": -0.13, "RPBE": -0.12}, "methods'_agreement_beyond_0.05_eV": {"on_each_member's_sign": {"agree": 1, "disagree": 0}}}, "barrier_eV": {"count": 1, "mean": {"r²SCAN": 1.32, "PBEsol": 1.27, "RPBE": 1.16}, "methods'_agreement_beyond_0.05_eV": {"on_each_member's_sign": {"agree": 1, "disagree": 0}}}, "activation_over_the_host's_own_atom_eV": {"count": 1, "mean": {"r²SCAN": -0.6, "PBEsol": -0.65, "RPBE": -0.7}, "methods'_agreement_beyond_0.05_eV": {"on_each_member's_sign": {"agree": 1, "disagree": 0}}}}, "on_Ta_sites": {"substitution_energy_eV": {"count": 2, "mean": {"PBEsol": 2.06, "RPBE": 2.01}, "r²SCAN's_range": [1.49], "r²SCAN's_standard_error": 0.71, "methods'_agreement_beyond_0.05_eV": {"on_each_member's_sign": {"agree": 2, "disagree": 0}, "on_each_pair's_order": {"agree": 1, "disagree": 0}}}, "binding_to_the_vacancy_eV": null, "barrier_eV": {"count": 1, "mean": {"r²SCAN": 0.66, "PBEsol": 0.69, "RPBE": 0.56}, "methods'_agreement_beyond_0.05_eV": {"on_each_member's_sign": {"agree": 1, "disagree": 0}}}, "activation_over_the_host's_own_atom_eV": null}}, "hops": [{"hop": 1, "cell": 1, "between_sites_of": "Ru", "no_barrier": "The guest hardly rests at its start, as its path rises by under 0.05 eV, on the band or in the single points.", "no_binding": "The pair falls from its start with hardly any barrier, so that is no resting place.", "substitution_energy_eV": {"r²SCAN": -0.36, "PBEsol": -0.64, "RPBE": -0.38}, "barrier_of_the_host's_own_atom_eV": {"r²SCAN": 0.83, "PBEsol": 0.74, "RPBE": 0.73}, "vacancy's_formation_energy_with_no_guest_eV": {"PBEsol": 1.61, "RPBE": 1.44}, "in_r²SCAN": {"with_no_vacancy": {"distance_from_the_site_Å": 0.2, "neighbours": {"Ru": {"count": 6, "shortest_Å": 2.43, "mean_Å": 2.65}, "Ta": {"count": 4, "shortest_Å": 2.72, "mean_Å": 2.78}}, "charge_e": -0.25, "volume_Å³": 14.5, "moment_μB": 0.0}, "at_the_start": {"neighbours": {"Ru": {"count": 5, "shortest_Å": 2.5, "mean_Å": 2.66}, "Ta": {"count": 5, "shortest_Å": 2.67, "mean_Å": 2.9}}, "charge_e": -0.27, "volume_Å³": 16.0, "moment_μB": 0.0}}}, {"hop": 2, "cell": 1, "between_sites_of": "Ta", "left_the_site": "With no vacancy beside it, the guest slid 1.0 Å off the site.", "no_binding": "The guest's places with and without the vacancy are 1.6 Å apart, so the difference between two sites might count as binding.", "doubts": ["Some of these results are doubtful; see the notes after them."], "barrier_eV": {"r²SCAN": 0.66, "PBEsol": 0.69, "RPBE": 0.56}, "end_over_start_eV": {"r²SCAN": -0.26, "PBEsol": -0.34, "RPBE": -0.39}, "substitution_energy_eV": {"r²SCAN": 1.49, "PBEsol": 1.46, "RPBE": 1.4}, "barrier_of_the_host's_own_atom_eV": {"r²SCAN": 1.47, "PBEsol": 1.43, "RPBE": 1.57}, "vacancy's_formation_energy_with_no_guest_eV": {"r²SCAN": 2.0, "PBEsol": 2.26, "RPBE": 1.8}, "log10_of_the_hop's_rate_per_s": {"100 °C": {"r²SCAN": 4.0, "PBEsol": 3.5, "RPBE": 5.3, "spread": 1.8}, "400 °C": {"r²SCAN": 8.2, "PBEsol": 8.0, "RPBE": 8.9, "spread": 0.9}}, "in_r²SCAN": {"with_no_vacancy": {"distance_from_the_site_Å": 1.0, "neighbours": {"Ru": {"count": 4, "shortest_Å": 2.48, "mean_Å": 2.62}, "Ta": {"count": 5, "shortest_Å": 2.58, "mean_Å": 2.85}}, "charge_e": -0.35, "volume_Å³": 15.7, "moment_μB": 0.0}, "at_the_start": {"neighbours": {"N": {"count": 2, "shortest_Å": 1.93, "mean_Å": 2.0}, "Ru": {"count": 3, "shortest_Å": 2.4, "mean_Å": 2.45}, "Ta": {"count": 2, "shortest_Å": 2.82, "mean_Å": 2.89}}, "charge_e": 0.81, "volume_Å³": 13.3, "moment_μB": 0.0, "atoms_near": "N -1.06 -1.58 0.31; N -1.55 1.32 -0.37; Ru 0.02 2.18 0.99; Ru 1.79 -0.55 -1.51; Ru 0.07 1.79 -1.78; Ta 0.43 -2.72 -0.64; Ta 2.67 1.12 0.59; N 1.21 -2.60 1.34; Ta -2.21 1.66 2.02; Ta -0.83 -2.51 2.24; N -1.93 -0.51 2.84; Ta -2.73 -2.13 -0.79"}, "at_the_top": {"neighbours": {"N": {"count": 1, "shortest_Å": 1.9, "mean_Å": 1.9}, "Ru": {"count": 4, "shortest_Å": 2.4, "mean_Å": 2.64}, "Ta": {"count": 1, "shortest_Å": 2.88, "mean_Å": 2.88}}, "charge_e": 0.69, "volume_Å³": 14.7, "moment_μB": 0.0, "atoms_near": "N -1.44 0.92 0.83; Ru 2.23 -0.72 -0.49; Ru 0.64 2.05 -1.07; N -0.87 -1.89 1.35; Ru 0.38 2.05 1.70; Ta 0.65 -2.77 0.40; Ru 0.52 -2.09 -2.22; N -2.96 -0.96 -1.25; Ta -1.75 2.88 -0.10; Ru 1.72 0.46 -2.89; Ta -2.48 -2.36 0.23; Ta 2.96 0.98 1.52"}, "moving_most_across_the_top": "the guest", "at_the_end": {"neighbours": {"Ru": {"count": 6, "shortest_Å": 2.35, "mean_Å": 2.57}, "Ta": {"count": 3, "shortest_Å": 2.83, "mean_Å": 3.06}}, "charge_e": 0.04, "volume_Å³": 15.6, "moment_μB": 0.0}, "jump_Å": 2.75, "neighbours_left_behind": 4, "other_atoms_that_moved_over_1_Å": [], "band": [[0.0, 0.0], [0.4, 0.3], [1.1, 0.63], [1.6, 0.4], [2.2, 0.36], [2.5, 0.11], [2.5, -0.02], [2.5, -0.34], [2.6, -0.4], [2.7, -0.34], [2.8, -0.27]], "band's_warnings": ["neb_end_point"], "other_bands'_tops_eV": ["0.63"], "moved_with_spin": false, "rise_in_the_cell's_pressure_from_start_to_top_GPa": 0.58, "estimated_change_at_a_relaxed_volume_eV": {"barrier": 0.04}}, "notes_on_the_results": {"doubts": ["At the start, a host atom lies over 1 Å from its place in the hop of the host's own atom."]}}, {"hop": 3, "cell": 2, "between_sites_of": "Ta", "no_barrier": "The guest hardly rests at its start, as its path rises by under 0.05 eV, on the band or in the single points.", "no_binding": "The pair falls from its start with hardly any barrier, so that is no resting place.", "barrier_of_the_host's_own_atom_eV": {"r²SCAN": 1.54, "PBEsol": 1.68, "RPBE": 1.43}, "vacancy's_formation_energy_with_no_guest_eV": {"r²SCAN": 2.91, "PBEsol": 3.19, "RPBE": 2.65}, "in_r²SCAN": {"with_no_vacancy": {"distance_from_the_site_Å": 0.3, "neighbours": {"N": {"count": 2, "shortest_Å": 1.92, "mean_Å": 1.97}, "Ru": {"count": 2, "shortest_Å": 2.47, "mean_Å": 2.49}, "Ta": {"count": 4, "shortest_Å": 2.86, "mean_Å": 3.02}}, "charge_e": 0.92, "volume_Å³": 13.6, "moment_μB": 0.0}, "at_the_start": {"neighbours": {"N": {"count": 2, "shortest_Å": 1.81, "mean_Å": 1.94}, "Ru": {"count": 3, "shortest_Å": 2.37, "mean_Å": 2.64}, "Ta": {"count": 2, "shortest_Å": 2.92, "mean_Å": 2.97}}, "charge_e": 1.09, "volume_Å³": 13.4, "moment_μB": 0.0, "atoms_near": "N -0.55 -1.27 1.17; N 1.90 0.19 0.78; Ru 0.18 0.75 -2.24; Ru -2.09 1.02 -0.86; Ta 2.45 1.21 -1.03; Ta -2.54 -1.45 0.73; N 0.54 2.61 1.44; Ru -2.00 -1.29 -1.95; Ta 0.04 -3.09 1.33; N 1.73 -3.05 0.35; Ta 3.17 -1.42 0.96"}}}, {"hop": 4, "cell": 3, "between_sites_of": "Ru", "doubts": ["Some of these results are doubtful; see the notes after them."], "barrier_eV": {"r²SCAN": 1.32, "PBEsol": 1.27, "RPBE": 1.16}, "end_over_start_eV": {"r²SCAN": 1.32, "PBEsol": 1.28, "RPBE": 1.18}, "substitution_energy_eV": {"r²SCAN": 0.12, "PBEsol": -0.18, "RPBE": 0.06}, "binding_to_the_vacancy_eV": {"r²SCAN": -0.17, "PBEsol": -0.13, "RPBE": -0.12}, "activation_over_the_host's_own_atom_eV": {"r²SCAN": -0.6, "PBEsol": -0.65, "RPBE": -0.7}, "barrier_of_the_host's_own_atom_eV": {"r²SCAN": 2.09, "PBEsol": 2.05, "RPBE": 1.98}, "vacancy's_formation_energy_with_no_guest_eV": {"r²SCAN": 0.49, "PBEsol": 0.74, "RPBE": 0.46}, "log10_of_the_hop's_rate_per_s": {"100 °C": {"r²SCAN": -4.9, "PBEsol": -4.3, "RPBE": -2.8, "spread": 2.1}, "400 °C": {"r²SCAN": 3.3, "PBEsol": 3.6, "RPBE": 4.4, "spread": 1.1}}, "in_r²SCAN": {"with_no_vacancy": {"distance_from_the_site_Å": 0.1, "neighbours": {"Ru": {"count": 4, "shortest_Å": 2.58, "mean_Å": 2.79}, "Ta": {"count": 6, "shortest_Å": 2.7, "mean_Å": 2.92}}, "charge_e": -0.43, "volume_Å³": 16.8, "moment_μB": 0.0}, "at_the_start": {"neighbours": {"Ru": {"count": 4, "shortest_Å": 2.64, "mean_Å": 2.78}, "Ta": {"count": 5, "shortest_Å": 2.61, "mean_Å": 2.79}}, "charge_e": -0.55, "volume_Å³": 18.5, "moment_μB": 0.0, "atoms_near": "Ta -1.79 0.06 1.90; Ru -1.13 2.30 0.66; Ru -0.67 -1.52 -2.06; Ta -0.90 1.47 -2.10; Ta 1.41 2.30 -0.50; N 0.73 -2.54 -0.82; Ta 0.87 -1.02 2.43; Ru -2.72 0.25 -0.67; N 1.25 1.26 -2.40; Ru 0.77 1.57 2.44; Ta -1.13 -2.86 0.18; N 0.05 -2.91 1.93; N 2.81 -1.55 1.60"}, "at_the_top": {"neighbours": {"Ru": {"count": 2, "shortest_Å": 2.71, "mean_Å": 2.86}, "Ta": {"count": 6, "shortest_Å": 2.64, "mean_Å": 2.88}}, "charge_e": -0.36, "volume_Å³": 19.2, "moment_μB": 0.0}, "moving_most_across_the_top": "the guest", "at_the_end": {"neighbours": {"Ru": {"count": 2, "shortest_Å": 2.73, "mean_Å": 2.78}, "Ta": {"count": 6, "shortest_Å": 2.66, "mean_Å": 2.86}}, "charge_e": -0.36, "volume_Å³": 18.9, "moment_μB": 0.0}, "jump_Å": 1.94, "neighbours_left_behind": 6, "other_atoms_that_moved_over_1_Å": [], "band": [[0.0, 0.0], [0.1, 0.04], [0.3, 0.18], [0.6, 0.47], [0.9, 0.75], [1.1, 1.03], [1.4, 1.2], [1.8, 1.25], [1.9, 1.24]], "moved_with_spin": false, "rise_in_the_cell's_pressure_from_start_to_top_GPa": 0.58, "estimated_change_at_a_relaxed_volume_eV": {"barrier": 0.0}}, "notes_on_the_results": {"doubts": ["The end lies under 0.05 eV below the top, on the band or in the single points, so the guest may fall straight back.", "At the end, the guest lies over 1 Å from its place in the hop of the host's own atom."]}}], "run_times": ["r²SCAN relaxations and elastic bands in our DFT code, for a hop into a vacancy, 4 runs (107 atoms): 36 to 71 s each on one H200.", "searches for lower electronic states, and single points in r²SCAN, PBEsol and RPBE, in our DFT code, 6 runs (107 to 108 atoms): 45 to 153 s each on one H200.", "a search for paths on the learned potential PET-MAD-S 1.6, 4 runs (107 atoms): 507 to 680 s each on 4 vCPUs (AMD EPYC).", "r²SCAN relaxations and elastic bands in our DFT code, for a hop into a vacancy, 4 runs (107 atoms): 44 to 168 s each on one H100.", "searches for lower electronic states, and single points in r²SCAN, PBEsol and RPBE, in our DFT code, 9 runs (107 to 108 atoms): 47 to 168 s each on one H100.", "r²SCAN relaxations in our DFT code, of a guest on the host's site, 4 runs (108 atoms): 283 to 502 s each on 8 vCPUs (AMD EPYC).", "r²SCAN relaxation of an element's crystal in our DFT code, 3 runs (1 to 2 atoms): 7 to 12 s each on 8 vCPUs (AMD EPYC).", "PBEsol relaxation of an element's crystal in our DFT code, 3 runs (1 to 2 atoms): 6 to 9 s each on 8 vCPUs (AMD EPYC).", "RPBE relaxation of an element's crystal in our DFT code, 3 runs (1 to 2 atoms): 7 to 9 s each on 8 vCPUs (AMD EPYC)."]}